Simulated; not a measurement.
{"material": "amorphous SiO₂/largely crystalline HfO₂ with an oxide layer of 75% La and 25% Tc", "family": "dipole layers between amorphous silica and largely crystalline hafnia", "design": {"dopant": "La", "codopant": "Tc", "share": 25}, "added_cations_1e14_per_cm2": {"La": 5.44, "Tc": 1.81}, "method": "Learned potentials made this structure. NEP89 quenched the two films, and PET-MAD relaxed them, and then, with every mass set to 25 u, melted the middle of the stack at 5000 K, held it at 3200 K for 4.5 ps, cooled it to 1400 K in 9 ps and then to 100 K, and relaxed it. r²SCAN at 500 eV (PAW, Γ point, dipole correction) then relaxed it for up to 12 steps, towards 0.12 eV/Å. Atoms tagged 0 stayed where the potentials put them, and those tagged 2 moved as one body. The undoped stacks' and crystalline oxides' values were calculated beforehand in the DFT code, with the same PAW files. A threshold shift is the vacuum step of a blank, which is the same stack with a layer of HfO₂, less this stack's. In trials with Tc alone, no chain of bonds joined the silica to the hafnia in 8 of 11 cells. The shift of such a cell is that of two separate faces with the oxide between them, and not of a bonded gate stack.", "check_against_measurements": "This method missed its check: for six elements, differences between mean shifts were 0.32 V off, where 0.25 was allowed and predicting no change gives 0.44. That supports a large change's direction, and not its size. The other quantities are unchecked. No measured shift was compared for Tc.", "limits": "There is no silicon channel, gate metal or fixed charge, and the layer was put at the interface by hand. The potentials have no explicit long-range electrostatics. PET-MAD's energies favour large dipoles more than r²SCAN's do, so it probably exaggerates differences between layers. The slab's free faces can set its gap. The melt's height is fixed by an assumed volume for each oxide, which the added thickness mostly repeats.", "note": "This is one small glass. Its step scatters from glass to glass by 0.6 to 1.2 V, depending on the layer, so only the mean of many is a prediction. A state's shares are as the DFT code divides it among the atoms, and another division would give other shares.", "zero_of_the_shifts": "The blank only adds HfO₂ to HfO₂, which should shift nothing, yet its vacuum step lies 0.26 ± 0.05 V from that of the stack with no layer, for an unknown cause. So the zero of these shifts is unsure by about that much, and those from the blank were mostly more negative than the measured ones.", "threshold_shift_of_all_cells_V": {"mean": -0.511, "standard_error": 0.071, "cells": 113, "mean_from_the_stack_with_no_layer": -0.247}, "r2SCAN": {"vacuum_step_hafnia_less_silica_eV": 0.471, "slab_gap_eV": 0.601, "highest_filled_state_shares": {"O": 0.96, "Si": 0.0, "Hf": 0.04, "Tc": 0.0, "La": 0.0}, "lowest_empty_state_shares": {"O": 0.49, "Si": 0.01, "Hf": 0.0, "Tc": 0.49, "La": 0.01}, "threshold_shift_V": -1.387, "largest_force_left_eV_per_angstrom": 0.348, "dopants": {"La": {"effective_coordination_number": 4.67, "oxygen_bond_angstrom": 2.359, "share_of_its_oxygens_on_Si": 0.24, "share_of_its_oxygens_on_Hf": 0.72}, "Tc": {"effective_coordination_number": 4.13, "oxygen_bond_angstrom": 1.748, "share_of_its_oxygens_on_Si": 0.22, "share_of_its_oxygens_on_Hf": 0.22}}, "Si_O_Si_bridges": 42, "oxygens_on_one_Si": 12, "O_O_bonds": 0}, "structure_from_the_learned_potentials": {"cell_angstrom": [10.5, 10.5, 31.0], "elements": "O O O O O O O O O O Si O O Si O Si O Si Si Si O O Si O Si Si O O O O O O O O O Si Si Si Si O O O O Si Si Si Si O O O O O O Si O Si Si Si O Si Si O O O Si O O O O O O O O O Hf O O Hf O O O O Hf Hf O Hf Hf O O O O O O O Hf Hf Hf O O O Hf O O O O Hf O O O O O Hf Hf O O O O Hf O O O Hf Hf O O Hf Hf O O O Hf O Hf O O Hf Hf O Hf O Hf O O O O O O O Tc O O O La O O O O O O O Tc La O La La O La La", "tags": "111111010110011001101100110001111110100000001100101011010100010101000000212212122222111121121111122112211112221212222211212122112222211111212211111111111111111111111111", "positions_angstrom": [[10.017, 3.492, 13.316], [4.1, 6.605, 13.845], [8.773, 10.125, 10.811], [0.844, 10.387, 10.969], [9.682, 5.201, 11.44], [1.473, 4.287, 11.479], [4.453, 9.65, 7.113], [9.952, 0.254, 13.107], [8.537, 1.467, 6.665], [8.2, 7.158, 10.933], [4.752, 9.035, 18.253], [7.376, 3.233, 5.352], [0.946, 4.693, 7.354], [4.234, 3.383, 12.647], [5.693, 0.192, 10.987], [6.876, 3.673, 9.275], [5.668, 2.308, 6.877], [5.775, 0.602, 12.569], [2.454, 3.936, 10.29], [7.638, 4.477, 6.393], [7.48, 4.708, 10.336], [6.97, 2.132, 9.793], [7.037, 1.801, 6.137], [3.736, 7.984, 9.172], [0.838, 9.989, 12.566], [10.13, 10.195, 9.912], [4.227, 7.091, 6.766], [0.634, 2.072, 6.945], [2.06, 8.692, 7.247], [7.915, 8.973, 12.921], [3.259, 3.864, 13.849], [3.159, 5.293, 9.587], [7.424, 0.977, 12.766], [0.962, 5.716, 13.454], [8.994, 6.679, 13.534], [10.15, 5.696, 7.377], [7.956, 7.427, 12.532], [1.544, 3.213, 7.683], [5.978, 0.838, 9.524], [6.539, 0.26, 5.76], [0.088, 8.867, 9.079], [5.784, 6.479, 8.742], [7.687, 3.846, 7.891], [4.573, 2.698, 8.003], [5.135, 6.196, 12.666], [4.328, 6.512, 9.635], [0.469, 8.68, 7.497], [9.09, 5.178, 6.252], [4.686, 6.658, 11.198], [5.279, 3.87, 8.917], [3.896, 8.866, 19.693], [10.352, 9.984, 6.721], [3.637, 3.181, 11.145], [8.562, 10.347, 12.402], [9.738, 0.863, 8.852], [0.26, 4.604, 12.469], [5.798, 6.813, 7.135], [8.749, 5.759, 10.294], [4.536, 1.378, 8.958], [9.944, 0.983, 7.251], [3.575, 8.362, 7.583], [6.568, 6.786, 13.024], [6.461, 5.6, 6.306], [5.214, 10.032, 13.573], [6.073, 9.755, 6.976], [5.164, 2.086, 12.94], [9.519, 5.755, 8.87], [6.605, 8.215, 6.824], [3.15, 3.108, 7.342], [6.627, 10.364, 8.392], [1.504, 2.949, 9.27], [10.481, 7.232, 6.98], [4.695, 1.288, 23.831], [6.88, 5.009, 17.715], [1.193, 8.009, 25.221], [1.19, 9.263, 23.637], [7.332, 3.194, 15.61], [6.442, 5.424, 24.12], [10.316, 6.218, 15.718], [1.195, 6.537, 23.833], [6.441, 4.05, 25.59], [8.189, 9.265, 23.638], [9.942, 5.426, 24.12], [4.695, 2.757, 25.222], [6.17, 2.314, 18.032], [1.323, 3.834, 21.586], [9.914, 1.33, 20.292], [10.244, 5.264, 21.941], [8.192, 6.54, 23.83], [8.826, 0.359, 16.42], [0.886, 2.984, 19.733], [1.196, 4.012, 23.641], [6.26, 8.127, 21.278], [6.571, 0.017, 22.016], [2.543, 5.611, 14.663], [1.03, 9.232, 21.574], [1.076, 3.963, 17.933], [2.944, 1.61, 25.648], [2.942, 4.051, 25.599], [3.607, 9.703, 17.263], [8.07, 3.809, 21.422], [9.938, 1.611, 25.648], [2.945, 6.861, 25.648], [6.368, 2.754, 21.047], [8.401, 2.514, 19.432], [4.818, 9.573, 21.471], [4.833, 7.449, 17.824], [6.442, 9.301, 25.596], [8.193, 1.293, 23.822], [4.693, 6.54, 23.829], [2.89, 10.097, 22.024], [9.94, 0.175, 24.121], [4.635, 3.957, 21.444], [6.441, 6.858, 25.647], [9.943, 6.861, 25.646], [4.699, 9.264, 23.636], [4.69, 4.012, 23.639], [2.942, 0.175, 24.12], [4.798, 0.773, 20.346], [8.326, 0.044, 19.994], [1.192, 1.288, 23.837], [6.618, 1.153, 19.598], [4.694, 8.009, 25.22], [9.895, 0.017, 22.002], [2.943, 9.302, 25.589], [8.193, 2.759, 25.217], [7.954, 3.419, 17.521], [8.464, 5.154, 20.046], [8.193, 4.017, 23.635], [6.447, 1.608, 25.645], [8.192, 8.009, 25.222], [9.941, 4.052, 25.592], [6.445, 0.172, 24.12], [2.886, 5.138, 21.983], [9.851, 7.985, 21.909], [9.993, 6.583, 20.41], [8.121, 9.082, 21.441], [0.499, 8.393, 12.868], [1.193, 2.761, 25.225], [3.018, 2.687, 21.297], [2.944, 5.423, 24.125], [9.938, 9.302, 25.593], [9.888, 3.671, 17.054], [4.614, 4.763, 19.616], [8.478, 7.77, 19.829], [9.784, 8.766, 15.221], [1.001, 0.058, 20.081], [2.211, 10.396, 13.228], [10.412, 10.488, 16.882], [1.854, 7.604, 15.081], [0.223, 8.973, 17.686], [1.296, 7.727, 20.29], [2.831, 1.181, 19.331], [0.232, 1.21, 18.072], [5.4, 4.569, 12.637], [6.417, 5.14, 21.958], [9.848, 2.707, 21.746], [1.121, 0.218, 15.69], [2.784, 2.856, 17.75], [0.816, 5.65, 18.967], [10.474, 7.408, 14.516], [6.507, 6.5, 19.586], [2.455, 5.263, 16.62], [3.414, 9.457, 14.835], [2.253, 7.437, 18.276], [6.091, 9.87, 18.505], [4.72, 4.098, 17.423], [7.789, 3.398, 13.592]]}, "structure_after_r2SCAN": {"cell_angstrom": [10.5, 10.5, 31.0], "elements": "O O O O O O O O O O Si O O Si O Si O Si Si Si O O Si O Si Si O O O O O O O O O Si Si Si Si O O O O Si Si Si Si O O O O O O Si O Si Si Si O Si Si O O O Si O O O O O O O O O Hf O O Hf O O O O Hf Hf O Hf Hf O O O O O O O Hf Hf Hf O O O Hf O O O O Hf O O O O O Hf Hf O O O O Hf O O O Hf Hf O O Hf Hf O O O Hf O Hf O O Hf Hf O Hf O Hf O O O O O O O Tc O O O La O O O O O O O Tc La O La La O La La", "tags": "111111010110011001101100110001111110100000001100101011010100010101000000212212122222111121121111122112211112221212222211212122112222211111212211111111111111111111111111", "positions_angstrom": [[10.368, 3.452, 13.388], [4.334, 6.472, 13.796], [8.756, 10.084, 10.782], [0.831, 10.481, 10.924], [9.551, 4.976, 11.531], [1.486, 4.602, 11.317], [4.453, 9.65, 7.113], [9.896, 0.336, 13.036], [8.537, 1.467, 6.665], [8.409, 7.16, 10.918], [4.88, 9.172, 17.975], [7.376, 3.233, 5.352], [0.946, 4.693, 7.354], [4.219, 3.307, 12.591], [5.683, 0.139, 10.944], [6.876, 3.673, 9.275], [5.668, 2.308, 6.877], [5.73, 0.526, 12.532], [2.462, 3.984, 10.238], [7.638, 4.477, 6.393], [7.442, 4.761, 10.291], [6.972, 2.132, 9.794], [7.037, 1.801, 6.137], [3.736, 7.984, 9.172], [0.874, 10.204, 12.54], [10.121, 10.194, 9.906], [4.227, 7.091, 6.766], [0.634, 2.072, 6.945], [2.06, 8.692, 7.247], [7.915, 8.917, 12.885], [3.259, 3.879, 13.756], [3.208, 5.298, 9.506], [7.366, 0.917, 12.729], [1.023, 5.82, 13.405], [9.202, 6.744, 13.499], [10.15, 5.696, 7.377], [8.081, 7.377, 12.504], [1.544, 3.213, 7.683], [5.978, 0.838, 9.524], [6.539, 0.26, 5.76], [0.088, 8.867, 9.079], [5.784, 6.479, 8.742], [7.687, 3.846, 7.891], [4.573, 2.698, 8.003], [5.301, 6.033, 12.592], [4.349, 6.516, 9.631], [0.469, 8.68, 7.497], [9.09, 5.178, 6.252], [4.771, 6.601, 11.18], [5.279, 3.87, 8.917], [4.131, 8.797, 19.439], [10.352, 9.984, 6.721], [3.55, 3.15, 11.114], [8.527, 10.313, 12.37], [9.738, 0.863, 8.852], [0.359, 4.639, 12.464], [5.798, 6.813, 7.135], [8.786, 5.698, 10.315], [4.536, 1.378, 8.958], [9.944, 0.983, 7.251], [3.575, 8.362, 7.583], [6.795, 6.511, 12.904], [6.461, 5.6, 6.306], [5.232, 9.893, 13.494], [6.073, 9.755, 6.976], [5.016, 1.942, 12.92], [9.519, 5.755, 8.87], [6.605, 8.215, 6.824], [3.15, 3.108, 7.342], [6.627, 10.364, 8.392], [1.504, 2.949, 9.27], [10.481, 7.232, 6.98], [4.874, 1.396, 23.479], [6.886, 5.276, 17.359], [1.372, 8.117, 24.868], [1.369, 9.371, 23.285], [7.522, 3.368, 15.593], [6.62, 5.532, 23.768], [10.562, 6.522, 15.823], [1.374, 6.645, 23.48], [6.62, 4.158, 25.238], [8.368, 9.373, 23.285], [10.121, 5.534, 23.768], [4.873, 2.865, 24.87], [6.417, 2.511, 17.897], [1.511, 3.996, 21.209], [10.107, 1.394, 20.038], [10.267, 5.337, 21.577], [8.371, 6.648, 23.478], [8.752, 0.271, 16.244], [1.09, 2.937, 19.434], [1.374, 4.119, 23.288], [6.451, 8.216, 21.031], [6.768, 0.136, 21.616], [2.677, 5.678, 14.542], [1.208, 9.294, 21.235], [1.27, 3.966, 17.68], [3.123, 1.718, 25.296], [3.121, 4.158, 25.246], [3.702, 10.007, 17.155], [8.283, 3.919, 21.094], [10.116, 1.719, 25.295], [3.123, 6.969, 25.296], [6.535, 2.846, 20.807], [8.571, 2.586, 19.288], [4.998, 9.645, 21.161], [4.864, 7.66, 17.344], [6.621, 9.409, 25.244], [8.372, 1.401, 23.47], [4.871, 6.647, 23.477], [3.058, 10.18, 21.647], [10.119, 0.283, 23.769], [4.826, 4.058, 21.122], [6.62, 6.966, 25.295], [10.121, 6.969, 25.294], [4.877, 9.372, 23.283], [4.868, 4.12, 23.287], [3.121, 0.283, 23.768], [4.95, 0.84, 20.028], [8.538, 0.09, 19.657], [1.37, 1.396, 23.485], [6.816, 1.212, 19.404], [4.873, 8.117, 24.868], [10.089, 0.08, 21.675], [3.122, 9.41, 25.237], [8.371, 2.867, 24.864], [8.141, 3.778, 17.588], [8.626, 5.121, 19.483], [8.371, 4.125, 23.282], [6.626, 1.716, 25.293], [8.37, 8.117, 24.869], [10.12, 4.16, 25.24], [6.624, 0.28, 23.768], [3.062, 5.283, 21.637], [10.027, 8.044, 21.564], [10.142, 6.657, 20.068], [8.3, 9.143, 21.116], [0.694, 8.589, 12.879], [1.371, 2.868, 24.872], [3.19, 2.829, 20.99], [3.122, 5.53, 23.773], [10.116, 9.41, 25.24], [10.019, 3.87, 16.865], [4.754, 4.858, 19.275], [8.602, 7.802, 19.521], [9.776, 8.846, 15.008], [1.148, 0.078, 19.722], [2.217, 10.764, 13.136], [10.358, 10.517, 16.707], [2.025, 7.695, 14.931], [0.253, 9.016, 17.479], [1.421, 7.792, 19.934], [2.979, 1.24, 19.069], [0.174, 1.314, 17.801], [5.46, 4.401, 12.506], [6.627, 5.271, 21.564], [10.062, 2.809, 21.46], [1.027, 0.26, 15.471], [2.917, 2.832, 17.365], [1.133, 5.536, 18.913], [10.618, 7.522, 14.451], [6.573, 6.637, 19.283], [2.61, 5.322, 16.468], [3.374, 9.75, 14.788], [2.466, 7.406, 18.015], [6.258, 9.932, 18.254], [4.916, 4.086, 17.084], [8.113, 3.236, 13.653]]}, "run_times": ["melt and quench of 2 cells with the learned potential PET-MAD, 64 runs (168 atoms): 2,134 to 11,784 s each on 4 vCPUs (AMD EPYC, Intel Xeon).", "r²SCAN relaxation, 128 runs (168 atoms): 155 to 1,141 s each on 16 vCPUs (AMD EPYC, Intel Xeon).", "HSE06 single point, 4 runs (168 atoms): 984 to 2,833 s each on 16 vCPUs (AMD EPYC, Intel Xeon)."]}